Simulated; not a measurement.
{"formula": "HgCd2O3", "space_group": "Imm2", "property": "Seebeck coefficient against doping and temperature", "of": {"carriers": "holes"}, "method": {"name": "Boltzmann equation at a constant relaxation time, on r²SCAN's bands with spin–orbit coupling", "program": "The DFT code and BoltzTraP2 26.3.1", "known_error": "In our tests on six undoped semimetals at 300 K, it had the wrong sign in four, and missed the measured coefficients by 9 to 177 μV/K. In later tests with the DFT code on ScAs and WSi₂, whose bands overlap by over 1 eV, it had the right signs, and missed their small coefficients by up to 7 μV/K. In our tests on 18 doped crystals with gaps under 1 eV in r²SCAN, it missed 76 measured coefficients by 24 μV/K in the median, and nine in ten by under 100."}, "notes": ["BoltzTraP2 interpolated the bands from 262 k-points that symmetry leaves distinct, and misses further points near the edges by about 1 meV.", "The undoped values hang on the gap, and the coefficient above all on the assumption that electrons and holes have the same relaxation time.", "Each mass is that of one parabolic band with as many holes and the same conductivity or Seebeck coefficient. Those are of the holes alone, and count the undoped crystal's own among them.", "The values without an axis are for grains of all orientations side by side.", "While one sign of carrier conducts, the coefficient depends on how the relaxation time changes with energy, and not on its length. The second set of values has scattering in proportion to the density of states, which in doped crystals missed measurements by more, nearly always falling short, and sometimes had the wrong sign.", "Doping only moves the Fermi level in the static crystal's bands, which is crude at 10²¹ per cm³. Phonon drag and polarons are left out, and whether the crystal can be so doped or so heated isn't calculated.", "The remaining notes are on the crystal's structure and ground state.", "The ground state's two gaps alone don't show whether spin–orbit coupling has inverted the bands."], "caution": "Some of these results are doubtful; see the notes after them.", "values": {"net_doping_per_cm3": [1e+18, 1e+19, 1e+20, 1e+21], "seebeck_coefficient_microvolt_per_K": {"300 K": [-87, -25, 219, 106], "600 K": [-62, -51, 86, 170], "900 K": [-53, -47, 16, 190]}, "seebeck_coefficient_with_scattering_by_density_of_states_microvolt_per_K": {"300 K": [-176, -199, -126, 62], "600 K": [-116, -122, -163, -7], "900 K": [-94, -97, -119, -123]}, "seebeck_coefficient_by_axis_microvolt_per_K": {"a": {"300 K": [-82, -18, 225, 109], "600 K": [-53, -40, 103, 174], "900 K": [-41, -35, 34, 198]}, "b": {"300 K": [-98, -42, 213, 103], "600 K": [-72, -62, 66, 165], "900 K": [-62, -58, -1, 185]}, "c": {"300 K": [-82, -15, 217, 106], "600 K": [-63, -51, 89, 168], "900 K": [-55, -50, 13, 184]}}, "conductivity_over_relaxation_time_1e18_per_ohm_m_s": {"300 K": [0.85, 0.73, 1.5, 14], "600 K": [3.4, 3.3, 3.0, 14], "900 K": [6.7, 6.6, 5.9, 14]}, "conductivity_over_relaxation_time_by_axis_1e18_per_ohm_m_s": {"a": {"300 K": [0.88, 0.75, 1.6, 15], "600 K": [3.5, 3.4, 3.2, 15], "900 K": [6.8, 6.7, 6.2, 16]}, "b": {"300 K": [0.88, 0.73, 1.4, 12], "600 K": [3.5, 3.3, 2.8, 12], "900 K": [6.7, 6.6, 5.8, 12]}, "c": {"300 K": [0.81, 0.69, 1.5, 13], "600 K": [3.3, 3.2, 2.9, 13], "900 K": [6.6, 6.4, 5.8, 14]}}, "undoped_seebeck_coefficient_microvolt_per_K": {"300 K": -92, "600 K": -64, "900 K": -53}, "undoped_seebeck_coefficient_with_scattering_by_density_of_states_microvolt_per_K": {"300 K": -173, "600 K": -115, "900 K": -94}, "undoped_seebeck_coefficient_by_axis_microvolt_per_K": {"a": {"300 K": -87, "600 K": -54, "900 K": -42}, "b": {"300 K": -102, "600 K": -73, "900 K": -63}, "c": {"300 K": -88, "600 K": -64, "900 K": -55}}, "undoped_conductivity_over_relaxation_time_1e18_per_ohm_m_s": {"300 K": 0.88, "600 K": 3.5, "900 K": 6.7}, "undoped_conductivity_over_relaxation_time_by_axis_1e18_per_ohm_m_s": {"a": {"300 K": 0.9, "600 K": 3.5, "900 K": 6.9}, "b": {"300 K": 0.9, "600 K": 3.5, "900 K": 6.7}, "c": {"300 K": 0.83, "600 K": 3.4, "900 K": 6.6}}, "undoped_carriers_of_each_sign_per_cm3": {"300 K": 9.7e+18, "600 K": 3.8e+19, "900 K": 7.8e+19}, "fermi_level_below_the_valence_band_top_eV": {"300 K": [-0.07, -0.06, -0.01, 0.1], "600 K": [-0.13, -0.12, -0.07, 0.07], "900 K": [-0.19, -0.18, -0.14, 0.03]}, "conductivity_mass_in_electron_masses": {"300 K": [2.0, 2.0, 2.0, 2.1], "600 K": [2.1, 2.1, 2.1, 2.1], "900 K": [2.1, 2.1, 2.1, 2.1]}, "seebeck_mass_in_electron_masses": {"300 K": [3.3, 3.3, 3.3, 3.9], "600 K": [3.7, 3.7, 3.7, 3.9], "900 K": [3.7, 3.7, 3.7, 3.7]}, "highest_power_factor_over_relaxation_time_1e10_W_per_m_K2_s": {"300 K": 15, "600 K": 39, "900 K": 50}, "doping_at_that_power_factor_per_cm3": {"300 K": 1e+21, "600 K": 1e+21, "900 K": 1e+21}, "seebeck_coefficient_at_that_power_factor_microvolt_per_K": {"300 K": 106, "600 K": 170, "900 K": 190}, "gap_of_these_bands_eV": 0.06}, "structure": {"cell": {"a": 3.616, "b": 10.871, "c": 5.12}, "sites": [["Hg", "2a", 0, 0, 0], ["Cd", "4d", 0, 0.3329, 0.0072], ["O", "2b", 0, 0.5, 0.7689], ["O", "4d", 0, 0.1714, 0.7496]], "relaxed_in": "r²SCAN", "starting_structure": "a calculated one from the Alexandria database"}, "ground_state": {"method": "r²SCAN", "program": "dft", "energy_above_hull_meV_per_atom": 136, "magnetic_order": "none"}, "notes_on_the_results": {"notes": ["The undoped crystal's own electrons and holes change the coefficient by 10 μV/K or more up to 10²⁰ per cm³ at 300 K, up to 10²⁰ at 600 K and up to 10²¹ at 900 K, and the second set's often at heavier doping and lower temperature too. Those values, of which some even have their sign reversed, hang on the gap, and on giving electrons and holes the same relaxation time. r²SCAN usually makes a gap too narrow. HSE06 gives these bands a gap of 0.29 eV.", "The bands have a gap of 0.06 eV, against a gap or overlap of under 0.05 eV without spin–orbit coupling. A narrow gap or an overlap can change much with the method, and these results with it.", "Within 0.3 eV of their top, the valence bands have maxima at a point near k = (0.05, 0.01, 0.06) (one valley, in one spin–orbit branch), at a point near k = (0, 0.01, 0.08) (one valley, in one spin–orbit branch, 0.01 eV lower), at a point near k = (0, 0.1, 0.05) (one valley, in one spin–orbit branch, 0.06 eV lower) and at Γ (one valley, in one spin–orbit branch, 0.07 eV lower). Here k is in the reciprocal axes of the conventional cell. Valleys with a barrier of under 15 meV between them count as one. Where the coupling parts the spins, a valley that is named for a point may lie beside it.", "If the real crystal has a gap, even HSE06 may leave it too narrow or closed, since the structure was relaxed without one, which can move the bonds that set it.", "The highest power factor is sought among the dopings of 10¹⁷ to 10²¹ per cm³ that give the coefficient the carriers' own sign, and leave the Fermi level within 0.5 eV of the gap. At 300, 600 and 900 K it is still rising at one of those limits.", "The remaining notes are on the crystal's structure and ground state.", "Another structure of this formula, one from Alexandria in space group R-3m, lies 130 meV per atom below the crystal.", "The ground state's bands, in r²SCAN, touch or overlap only slightly, and that functional can close a real gap."]}, "run_times": {"this_property": ["r²SCAN+SOC single point with band energies, 3 runs (6 atoms, 540 k-points): from 20 s (bands at 42 k-points) to 28 s (bands at 167 k-points) on 16 vCPUs (AMD EPYC), summing to 70 s.", "BoltzTraP2, band interpolation and Boltzmann transport (6 atoms, 14 bands, 262 irreducible k-points): 11 s on 4 vCPUs (Intel Xeon).", "BoltzTraP2, band interpolation and search for valleys (6 atoms, 14 bands, 262 irreducible k-points): 5 s on 4 vCPUs (Intel Xeon).", "Together these used 20 vCPU-minutes."]}}